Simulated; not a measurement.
{"formula": "Ca3Pt2In2", "space_group": "Pbcm", "property": "relaxed structure and formation energy", "method": {"name": "r²SCAN", "program": "our DFT code", "known_error": "On alloys and other crystals with few anions or none in our tests, it missed measured formation enthalpies by 0.05 eV per atom and volumes by 1.5% on average. Its competing phases and elements may have used any of our builds. Put on one zero, their energies agreed within 0.13 meV per atom in nine of ten, but about one magnetic run in fifty ended in another state."}, "notes": ["A learned potential took the relaxation's first steps, and DFT finished it. No distortion of lower symmetry was looked for, except any that an order of spins or orbitals brings, so the crystal may be unstable against one.", "The values with spin–orbit coupling rest on a further run, with no atom moved. All the others leave it out. In our tests on six compounds, our DFT code and VASP differed by 0.01 eV per atom on average in the coupling's effect on the formation energy.", "The hull is built from a list of measured and predicted phases of these elements, in the same method. Most of those were relaxed by a learned potential and then loosely by DFT, which in a few left the potential's cell as it was.", "In our tests the cohesive energies of 22 transition metals missed by 0.4 eV per atom on average, and a compound carries its elements' errors in proportion.", "The states at the Fermi level are averaged over about 0.1 eV.", "A label such as Ca1 counts that element's sites, in the structure's order.", "The formation energy is relative to fcc Ca, fcc Pt and tetragonal In.", "Our list of phases has no other structure of this formula, so none was compared."], "values": {"formation_energy_eV_per_atom": -0.872, "energy_above_hull_meV_per_atom": 2, "cohesive_energy_eV_per_atom": 4.07, "band_gap_eV": 0.0, "states_at_fermi_level_per_eV_per_atom": 0.33, "unenhanced_sommerfeld_coefficient_mJ_per_K2_per_mol_of_atoms": 0.79, "density_g_per_cm3": 7.11, "volume_Å3_per_atom": 24.7, "magnetic_order": "none", "formation_energy_with_spin_orbit_eV_per_atom": -0.851, "band_gap_with_spin_orbit_eV": 0.0, "states_at_fermi_level_with_spin_orbit_per_eV_per_atom": 0.34, "dimensions_of_bonding": 3, "is_polar": false, "nearest_neighbours_Å": {"Pt–In": 2.71, "Ca–Pt": 3.02, "Ca–In": 3.2}, "neighbours": {"Ca1": "5 In (3 at 3.20 to 3.22 and 2 at 3.62 Å), 4 Pt (2 at 3.21 and 2 at 3.22 Å) and 2 Ca at 3.70 Å", "Ca2": "4 Pt at 3.02 to 3.25 Å, 5 In at 3.23 to 3.51 Å and 3 Ca (1 at 3.60, 1 at 3.66 and 1 at 3.70 Å)", "Pt": "3 In (1 at 2.71, 1 at 2.73 and 1 at 2.77 Å) and 6 Ca at 3.02 to 3.25 Å", "In1": "4 Pt (2 at 2.73 and 2 at 2.77 Å) and 8 Ca at 3.37 to 3.62 Å", "In2": "2 Pt at 2.71 Å (112° apart) and 7 Ca at 3.20 to 3.31 Å"}, "shortest_distances_of_other_pairs_Å": {"Pt–Pt": 3.29}, "lowest_mixture_of_other_formulas": [{"formula": "CaPtIn", "space_group": "Pnma", "share_of_atoms": 0.643, "formation_energy_eV_per_atom": -0.944, "structure_is_from": "the Materials Project"}, {"formula": "Ca5Pt2In", "space_group": "I4/mcm", "share_of_atoms": 0.286, "formation_energy_eV_per_atom": -0.791, "structure_is_by_analogy": true}, {"formula": "CaIn", "space_group": "I4/mmm", "share_of_atoms": 0.071, "formation_energy_eV_per_atom": -0.586, "structure_is_from": "the Materials Project"}], "energy_above_that_mixture_meV_per_atom": 2}, "structure": {"cell": {"a": 5.905, "b": 8.1, "c": 14.46}, "sites": [["Ca", "4d", 0.1128, 0.2428, 0.25], ["Ca", "8e", 0.3441, 0.6026, 0.0931], ["Pt", "8e", 0.141, 0.5402, 0.5953], ["In", "4c", 0.1455, 0.25, 0], ["In", "4d", 0.3853, 0.8993, 0.25]], "relaxed_in": "r²SCAN", "before_relaxation": {"source": "a guess, made by putting other elements into another crystal's structure, and relaxing or resizing it with learned potentials", "space_group": "Pbcm", "cell": {"a": 5.941, "b": 8.136, "c": 14.357}, "sites": [["Ca", "4d", 0.1088, 0.2439, 0.25], ["Ca", "8e", 0.3456, 0.6034, 0.0934], ["Pt", "8e", 0.1442, 0.5398, 0.5948], ["In", "4c", 0.1406, 0.25, 0], ["In", "4d", 0.3889, 0.9017, 0.25]]}}, "notes_on_the_results": {"notes": ["The relaxed crystal is itself among the listed phases, one built by analogy with a form of Ca₃Pt₂Ga₂.", "No moments survive from a start with parallel spins."]}, "run_times": {"relaxation_and_ground_state": ["The learned potential PET-MAD, first guess at the structure, which DFT may not use (28 atoms): 8 s on 4 vCPUs (AMD EPYC).", "Our DFT code, r²SCAN single point (28 atoms, 18 k-points, spin-polarised): 2.0 min on 4 vCPUs (Intel Xeon).", "Our DFT code, r²SCAN single point, 3 runs (28 atoms): from 18 s (60 k-points, light settings) to 55 s (140 k-points) on 16 vCPUs (Intel Xeon), summing to 2.1 min.", "Our DFT code, r²SCAN relaxation (28 atoms, 60 k-points, 6 steps): 45 s on 16 vCPUs (Intel Xeon).", "Our DFT code, r²SCAN single point with band energies (28 atoms, 105 k-points, bands at 84 k-points): 69 s on 16 vCPUs (Intel Xeon).", "Our DFT code, r²SCAN single point with density of states (28 atoms, 30 k-points, 240-point k-mesh for the density of states): 44 s on 16 vCPUs (Intel Xeon).", "Our DFT code, r²SCAN+SOC single point with density of states (28 atoms, 30 k-points, 240-point k-mesh for the density of states): 3.2 min on 16 vCPUs (Intel Xeon).", "Together these used 2.3 vCPU-hours."]}}